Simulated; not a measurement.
{"formula": "CoB", "space_group": "Pnma", "property": "Seebeck coefficient against doping and temperature", "of": {"carriers": "holes"}, "method": {"name": "Boltzmann equation at a constant relaxation time, on HSE06's bands with spin–orbit coupling, as our own script fitted them to its levels and r²SCAN's", "program": "The DFT code and BoltzTraP2 26.3.1", "known_error": "In our tests on five undoped semimetals at 300 K, it had the wrong sign in two, and missed the measured coefficients by 8 to 79 μV/K, while it gave another, Fe₂VAl, a false gap of about 1 eV. Our only test on a doped crystal whose bands overlap by over 0.1 eV in r²SCAN was Cu₃SbSe₄, which is really a semiconductor, and there it missed measured coefficients by up to 370 μV/K."}, "notes": ["BoltzTraP2 interpolated the bands from 494 k-points that symmetry leaves distinct, and misses further points near the edges by about 4 meV.", "The undoped values hang on the gap, and the coefficient above all on the assumption that electrons and holes have the same relaxation time.", "Each mass is that of one parabolic band with as many holes and the same conductivity or Seebeck coefficient. Those are of the holes alone, and count the undoped crystal's own among them.", "The values without an axis are for grains of all orientations side by side.", "While one sign of carrier conducts, the coefficient depends on how the relaxation time changes with energy, and not on its length. The second set of values has scattering in proportion to the density of states, which in doped crystals missed measurements by more, nearly always falling short, and sometimes had the wrong sign.", "Doping only moves the Fermi level in the static crystal's bands, which is crude at 10²¹ per cm³. Phonon drag and polarons are left out, and whether the crystal can be so doped or so heated isn't calculated."], "caution": "Some of these results are doubtful; see the notes after them.", "values": {"net_doping_per_cm3": [1e+18, 1e+19, 1e+20, 1e+21], "seebeck_coefficient_microvolt_per_K": {"300 K": [132, 273, 188, 57], "600 K": [47, 62, 158, 113], "900 K": [5, 9, 48, 140]}, "seebeck_coefficient_with_scattering_by_density_of_states_microvolt_per_K": {"300 K": [65, 155, 98, 14], "600 K": [57, 63, 102, 43], "900 K": [13, 15, 33, 58]}, "seebeck_coefficient_by_axis_microvolt_per_K": {"a": {"300 K": [106, 295, 213, 59], "600 K": [5, 22, 143, 115], "900 K": [-41, -37, 6, 135]}, "b": {"300 K": [72, 279, 218, 70], "600 K": [19, 36, 158, 131], "900 K": [1, 5, 47, 159]}, "c": {"300 K": [160, 263, 167, 49], "600 K": [91, 102, 166, 102], "900 K": [48, 52, 82, 133]}}, "conductivity_over_relaxation_time_1e18_per_ohm_m_s": {"300 K": [0.45, 0.73, 5.0, 33], "600 K": [4.3, 4.4, 5.8, 28], "900 K": [11, 11, 12, 24]}, "conductivity_over_relaxation_time_by_axis_1e18_per_ohm_m_s": {"a": {"300 K": [0.32, 0.5, 3.9, 31], "600 K": [4.0, 4.1, 5.1, 26], "900 K": [11, 11, 12, 22]}, "b": {"300 K": [0.24, 0.37, 2.8, 24], "600 K": [3.1, 3.1, 3.9, 21], "900 K": [8.8, 8.8, 9.0, 19]}, "c": {"300 K": [0.79, 1.3, 8.3, 44], "600 K": [5.8, 6.0, 8.2, 37], "900 K": [13, 14, 14, 31]}}, "undoped_seebeck_coefficient_microvolt_per_K": {"300 K": 98, "600 K": 46, "900 K": 5}, "undoped_seebeck_coefficient_with_scattering_by_density_of_states_microvolt_per_K": {"300 K": 47, "600 K": 56, "900 K": 12}, "undoped_seebeck_coefficient_by_axis_microvolt_per_K": {"a": {"300 K": 66, "600 K": 3, "900 K": -41}, "b": {"300 K": 30, "600 K": 17, "900 K": 0}, "c": {"300 K": 133, "600 K": 90, "900 K": 48}}, "undoped_conductivity_over_relaxation_time_1e18_per_ohm_m_s": {"300 K": 0.44, "600 K": 4.3, "900 K": 11}, "undoped_conductivity_over_relaxation_time_by_axis_1e18_per_ohm_m_s": {"a": {"300 K": 0.31, "600 K": 4.0, "900 K": 11}, "b": {"300 K": 0.24, "600 K": 3.1, "900 K": 8.8}, "c": {"300 K": 0.77, "600 K": 5.8, "900 K": 13}}, "undoped_carriers_of_each_sign_per_cm3": {"300 K": 4.9e+18, "600 K": 6.9e+19, "900 K": 2.3e+20}, "fermi_level_below_the_valence_band_top_eV": {"300 K": [-0.05, -0.03, 0.03, 0.16], "600 K": [-0.05, -0.04, -0.01, 0.13], "900 K": [-0.05, -0.05, -0.03, 0.09]}, "conductivity_mass_in_electron_masses": {"300 K": [0.5, 0.51, 0.57, 0.85], "600 K": [0.75, 0.75, 0.77, 1.0], "900 K": [1.0, 1.0, 1.1, 1.2]}, "seebeck_mass_in_electron_masses": {"300 K": [1.7, 1.7, 1.9, 1.9], "600 K": [2.0, 2.0, 2.0, 2.1], "900 K": [2.3, 2.3, 2.3, 2.4]}, "highest_power_factor_over_relaxation_time_1e10_W_per_m_K2_s": {"300 K": 19, "600 K": 38, "900 K": 48}, "doping_at_that_power_factor_per_cm3": {"300 K": 2e+20, "600 K": 6e+20, "900 K": 1e+21}, "seebeck_coefficient_at_that_power_factor_microvolt_per_K": {"300 K": 146, "600 K": 140, "900 K": 140}, "gap_of_these_bands_eV": 0.11}, "structure": {"cell": {"a": 5.114, "b": 3.044, "c": 3.881}, "sites": [["Co", "4c", 0.1772, 0.25, 0.1276], ["B", "4c", 0.0322, 0.25, 0.6251]], "relaxed_in": "r²SCAN", "starting_structure": "a measured one from the Crystallography Open Database"}, "ground_state": {"method": "r²SCAN", "program": "dft", "energy_above_hull_meV_per_atom": 0, "magnetic_order": "none"}, "notes_on_the_results": {"notes": ["The bands are r²SCAN's, corrected by a fit to HSE06's own levels at 79 k-points. Near the edges the fit misses a point that is left out of it by about 18 meV, on average.", "The bands have a gap of 0.11 eV, against an overlap of 0.12 eV in r²SCAN with spin–orbit coupling. A narrow gap or an overlap can change much with the method, and these results with it. HSE06 was made self-consistent on a thin k-mesh, which can widen a narrow gap by about 0.05 eV.", "Within 0.3 eV of their top, the valence bands have maxima at Γ (one valley), at a point near k = (0.28, 0.18, 0) (4 valleys, 0.03 eV lower) and at a point near k = (0.5, 0.24, 0) (2 valleys, 0.25 eV lower). Here k is in the reciprocal axes of the conventional cell. Near the valence band's top the fit misses one of HSE06's own levels by 30 meV, so a valley there may be only the fit's, and the holes' masses and coefficients may be well off. Near the conduction band's bottom the fit misses one of HSE06's own levels by 30 meV. Valleys with a barrier of under 15 meV between them count as one.", "If the real crystal has a gap, even HSE06 may leave it too narrow or closed, since the structure was relaxed without one, which can move the bonds that set it.", "The undoped crystal's own electrons and holes change the coefficient by 10 μV/K or more up to 10¹⁹ per cm³ at 300 K, up to 10²⁰ at 600 K and up to 10²¹ at 900 K, and the second set's often at heavier doping and lower temperature too. Those values hang on the gap, and on giving electrons and holes the same relaxation time.", "The highest power factor is sought among the dopings of 10¹⁷ to 10²¹ per cm³ that give the coefficient the carriers' own sign, and leave the Fermi level within 0.5 eV of the gap. At 900 K it is still rising at one of those limits.", "The remaining notes are on the crystal's structure and ground state.", "The ground state's bands, in r²SCAN, touch or overlap only slightly, and that functional can close a real gap."]}, "run_times": {"this_property": ["r²SCAN+SOC single point with band energies, 8 runs (8 atoms, 840 k-points): from 25 s (bands at 32 k-points) to 44 s (bands at 146 k-points) on 16 vCPUs, summing to 4.5 min.", "Gaussian-process model of a hybrid's correction to the bands, 4 runs: 2 to 4 s each on 4 vCPUs (Intel Xeon), summing to 10 s.", "HSE06+SOC single point with band energies, 3 runs (8 atoms, 90 k-points, light settings): from 4.3 min (bands at 17 k-points) to 5.5 min (bands at 21 k-points) on 16 vCPUs (AMD EPYC), summing to 15 min.", "BoltzTraP2, band interpolation and Boltzmann transport (8 atoms, 7 bands, 494 irreducible k-points): 10 s on 4 vCPUs (Intel Xeon).", "BoltzTraP2, band interpolation and search for valleys (8 atoms, 7 bands, 494 irreducible k-points): 7 s on 4 vCPUs (Intel Xeon).", "Together these used 5.1 vCPU-hours."]}}